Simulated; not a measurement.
{"formula": "Ta2Pt3Se8", "space_group": "Pbam", "property": "point defect", "of": {"defect": "Ta vacancy"}, "method": {"name": "HSE06 supercell at one k-point, with the atoms held where r²SCAN left them after a search in PBEsol, and corrected for its size", "program": "VASP 6.6.1, with our DFT code for the band gap and the permittivities, our DFT code for the step to the valence-band top, and pydefect 0.10.1 for the correction", "known_error": "This sort of defect wasn't checked systematically, but donors' levels deeper than 0.1 eV were 0.3 eV from measured ones on average, and anion vacancies' 0.5 eV. Any check of this hybrid's levels against measurement, here or in the notes, used r²SCAN's step from the supercell's highest filled level to the valence-band top. None was repeated with the hybrid's own step, which is used here. That step is calculated in our DFT code, and is taken to be the same in VASP."}, "notes": ["Charges from +3 to −5 were calculated, in a supercell of 78 atoms whose images lie 10.8 Å apart. There, at one mean-value k-point, away from Γ, VASP relaxed 69 defect structures with PBEsol, and then, with r²SCAN, the best at each charge that the defect held. A relaxation stops, often at its first step in the second functional, once it is predicted to gain under 4 meV more in the first or 8 meV in the second, and that gain is counted. One that runs out of steps may have up to 50 meV left. The size correction (after Kumagai and Oba) uses a static permittivity of 11.7 to 18.6 by axis.", "At a charge of −3 or above, the vacancy's holes can bond the anions around it in many ways. So further starting structures brought those anions together, or moved one towards the empty site. The most promising new structures, if any, were also relaxed in r²SCAN, and count where it finds them clearly lower. A still lower one isn't ruled out.", "Only the nearest neighbours are listed, so longer bonds may be left out."], "values": {"host_band_gap_eV": 1.17, "stable_charges": [1, 0, -1], "transition_levels": [{"charges": "+1/0", "above_valence_band_eV": 0.32, "below_conduction_band_eV": 0.85}, {"charges": "0/-1", "above_valence_band_eV": 0.69, "below_conduction_band_eV": 0.48}]}, "structure": {"cell": {"a": 11.07, "b": 15.297, "c": 3.587}, "sites": [["Pt", "2a", 0, 0, 0], ["Pt", "4g", 0.1441, 0.2778, 0], ["Ta", "4h", 0.2006, 0.8749, 0.5], ["Se", "4g", 0.0308, 0.8418, 0], ["Se", "4g", 0.2216, 0.9996, 0], ["Se", "4h", 0.0667, 0.3747, 0.5], ["Se", "4h", 0.2347, 0.7085, 0.5]], "relaxed_in": "r²SCAN", "starting_structure": "a calculated one from the Materials Project"}, "ground_state": {"method": "r²SCAN", "program": "our DFT code", "energy_above_hull_meV_per_atom": 0, "magnetic_order": "none"}, "notes_on_the_results": {"notes": ["VASP then ran HSE06 on seven of the defect's structures and on the perfect cell, with the atoms held. Those are the states that were stable in r²SCAN or might become so, and the hybrid hasn't tested any other charge. The valence-band top is the perfect cell's highest level, moved by HSE06's own step from its k-point to the true top, and the gap of 1.2 eV is HSE06's by our DFT code. These values leave out spin–orbit coupling, which narrows the ground state's gap by 0.05 eV. The step from the perfect cell's highest filled level to the valence-band top is 0.12 eV, by two HSE06 runs in our DFT code on r²SCAN's structures: the perfect supercell at its one k-point, and the crystal's own cell on a k-mesh. Having only one k-point shifts that level, usually downwards through the exact exchange, and counting the step from it cancels that error.", "A hybrid can put a charge's structures and spins in another order than r²SCAN does, and tends to favour bonds between anions. So any other one that r²SCAN had relaxed was to be repeated too, if by r²SCAN's differences of energy it would come within 0.2 eV of being stable in HSE06, within 0.5 eV at a charge that HSE06 hadn't yet run, or within 0.8 eV where it has more such bonds than r²SCAN's choice. That added five runs, at a charge of +1, 0, −1 and −3, but none of them changes the stable states.", "As the Fermi level rises through the gap, the defect's charge goes from +1 to 0, then −1. (+1/0) lies 0.32 eV above the valence-band top and 0.85 eV below the conduction-band bottom. (0/−1) lies 0.69 eV above the valence-band top and 0.48 eV below the conduction-band bottom.", "Counting from the valence-band top, the study from r²SCAN's energies, in the same gap, has (+1/0) at 0.35 eV; (0/−1) at 0.69 eV.", "At a charge of −1, one Pt atom nearby moves 1.0 Å towards the site, and then has 4 Se at 2.41 to 2.50 Å and 1 Ta at 2.87 Å, and 4 atoms have between them formed 2 Se–Se bonds of 2.56 to 2.59 Å. At a charge of 0, with one unpaired electron and 50% of the atoms' spin on one Se, one Pt atom nearby moves 1.0 Å towards the site, and then has 4 Se at 2.43 to 2.53 Å and 1 Ta at 2.86 Å, and 4 atoms have between them formed 2 Se–Se bonds of 2.54 Å. At a charge of +1, one Pt atom nearby moves 1.6 Å towards the site, and then has 6 Se at 2.44 to 2.62 Å and 1 Ta at 2.72 Å, and 4 atoms have between them formed 2 Se–Se bonds of 2.52 to 2.59 Å.", "The remaining notes are on the crystal's structure and ground state.", "At its size, the gap in r²SCAN is typically 20 to 40% too narrow, by our tests, and can be under half the real one."]}, "run_times": {"this_property": ["Our DFT code, r²SCAN single point (26 atoms, 20 k-points): 24 s on 4 vCPUs (AMD EPYC).", "Our DFT code, HSE06 single point with band energies (26 atoms, 24 k-points, bands at 2 k-points): 5.2 min on 32 vCPUs (AMD EPYC).", "Our DFT code, HSE06 single point (26 atoms, 24 k-points): 4.2 min on 32 vCPUs (AMD EPYC).", "Our DFT code, r²SCAN single point with band energies (26 atoms, 32 k-points, bands at 4 k-points): 42 s on 4 vCPUs (AMD EPYC).", "Our DFT code, r²SCAN DFPT Γ-point phonons, permittivity and Born charges with their ground state (26 atoms, 40 k-points, further k-points of its own for the field's response): 15 s on one H100 GPU.", "pydefect, finite-size charge corrections, 97 runs: 2 to 4 s each on 4 vCPUs, summing to 4.0 min.", "Our DFT code, HSE06 single point of the perfect supercell for the step to the valence-band top (78 atoms, 1 k-point): 1.7 min on 16 vCPUs (Intel Xeon).", "Our DFT code, HSE06 single point with band edges for the step to the valence-band top (26 atoms, 42 k-points): 2.8 min on 16 vCPUs (Intel Xeon).", "Its runs, timed or not, include those on the perfect crystal, and the semilocal search for the defect's structures."]}}